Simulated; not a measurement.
{"formula": "Sr2MnIr3Ge4", "space_group": "P-4m2", "property": "electric field gradients and quadrupole couplings", "method": {"name": "r²SCAN", "program": "dft", "known_error": "These runs use the DFT code's usual PAW data, as the ground state did."}, "notes": ["The gradients are for atoms at rest. Vzz is the tensor's principal value of largest size. A coupling is the size of eQVzz/h, for the isotope's tabulated quadrupole moment Q (Stone, IAEA, INDC(NDS)-0833, 2021). A site's number counts its element's sites in the structure's order.", "Spin–orbit coupling is left out, which can move the gradients at and beside Ir. In our tests it moved some heavy elements' by next to nothing, and Bi's in Bi₂Se₃ by over half.", "The gradients are those of the magnetic state, whose order, uneven filling of the orbitals or slight distortion can give a site a gradient or an asymmetry that the structure's symmetry forbids. Where it makes a site's atoms differ, the largest is given. An NQR line leaves out the hyperfine field of that order, which would split it.", "The remaining notes are on the crystal's structure and ground state.", "r²SCAN can give a metal moments that are too large, or that the real one lacks, and can choose the wrong order."], "caution": "Some of these results are doubtful; see the notes after them.", "structure": {"cell": {"a": 4.282, "c": 10.416}, "sites": [["Sr", "2g", 0, 0.5, 0.2536], ["Mn", "1a", 0, 0, 0], ["Ir", "1b", 0.5, 0.5, 0], ["Ir", "2g", 0, 0.5, 0.6224], ["Ge", "1c", 0.5, 0.5, 0.5], ["Ge", "1d", 0, 0, 0.5], ["Ge", "2g", 0, 0.5, 0.8678]], "relaxed_in": "r²SCAN", "starting_structure": "a calculated one from the Alexandria database"}, "values": {"sites": {"Sr": {"Vzz_1e21_V_per_m2": 2.2, "asymmetry": 0.39, "isotope": "87Sr", "quadrupole_coupling_size_MHz": 16.2, "highest_NQR_line_MHz": 2.67}, "Mn": {"Vzz_1e21_V_per_m2": 3.3, "asymmetry": 0.0, "isotope": "55Mn", "quadrupole_coupling_size_MHz": 26.3, "highest_NQR_line_MHz": 7.9}, "Ir1": {"Vzz_1e21_V_per_m2": 3.69, "asymmetry": 0.0, "Vzz_axis": "along c", "isotope": "191Ir", "quadrupole_coupling_size_MHz": 72.9, "highest_NQR_line_MHz": 36.4}, "Ir2": {"Vzz_1e21_V_per_m2": -9.24, "asymmetry": 0.17, "Vzz_axis": "along c (towards a neighbouring Ge)", "isotope": "191Ir", "quadrupole_coupling_size_MHz": 182, "highest_NQR_line_MHz": 91.6}, "Ge1": {"Vzz_1e21_V_per_m2": -6.0, "asymmetry": 0.0, "isotope": "73Ge", "quadrupole_coupling_size_MHz": 28.4, "highest_NQR_line_MHz": 4.74}, "Ge2": {"Vzz_1e21_V_per_m2": -6.19, "asymmetry": 0.0, "isotope": "73Ge", "quadrupole_coupling_size_MHz": 29.3, "highest_NQR_line_MHz": 4.89}, "Ge3": {"Vzz_1e21_V_per_m2": 1.8, "asymmetry": 0.41, "isotope": "73Ge", "quadrupole_coupling_size_MHz": 8.54, "highest_NQR_line_MHz": 1.4}}}, "ground_state": {"method": "r²SCAN", "program": "dft", "energy_above_hull_meV_per_atom": 95, "magnetic_order": "antiferromagnetic"}, "notes_on_the_results": {"notes": ["At Ir1, a coarser mesh of k-points changes the gradient by 8%.", "By Löwdin's projections in the DFT code, Ir1's d orbitals hold 8.11 electrons, and dxy + dx²−y² − (dxz + dyz)/2 − dz² is −0.14, with z along the axis of Vzz; Ir2's d orbitals hold 8.15 electrons, and dxy + dx²−y² − (dxz + dyz)/2 − dz² is −0.02, with z along the axis of Vzz. These counts move charge from anions to cations, so they compare only between sites with like neighbours, and to about 0.03 electron. A positive imbalance makes Vzz more positive, but uneven p orbitals, which aren't counted, often outweigh it.", "The gradient at Ir1 and Ir2 is less sure than the known error says.", "At Sr, Mn, Ge1, Ge2 and Ge3, a coarser mesh of k-points may change the gradient by up to a quarter, or by 0.04 × 10²¹ V/m² where it is small."]}, "run_times": {"this_property": ["r²SCAN single point with electric field gradients (20 atoms, 484 k-points, spin-polarised): 81 s on 16 vCPUs (Intel Xeon).", "r²SCAN single point with electric field gradients on a coarser k-mesh as a check (20 atoms, 256 k-points, spin-polarised): 4.6 min on 4 vCPUs (Intel Xeon).", "r²SCAN single point (20 atoms, 256 k-points, spin-polarised): 79 s on 16 vCPUs (Intel Xeon).", "Together these used 61 vCPU-minutes."]}}